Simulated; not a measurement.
{"formula": "ScInO3", "space_group": "R-3", "property": "point defect", "of": {"defect": "Zr on Sc's site"}, "method": {"name": "HSE06 supercell at one k-point, with the atoms held where r²SCAN left them after a search in PBEsol, and corrected for its size", "program": "VASP 6.6.1, with our DFT code for the band gap and the permittivities, and pydefect 0.10.1 for the correction", "known_error": "Twenty donors' levels were 0.13 eV from measured ones on average, but the eight deeper than 0.1 eV were 0.3 off and the worst 1.2."}, "notes": ["Charges from +1 to −1 were calculated, in a supercell of 60 atoms whose images lie 9.6 Å apart. There, at one mean-value k-point, away from Γ, VASP relaxed eleven defect structures with PBEsol, and then, with r²SCAN, the best at each charge that the defect held. A relaxation stops, often at its first step in the second functional, once it is predicted to gain under 4 meV more in the first or 8 meV in the second, and that gain is counted. One that runs out of steps may have up to 50 meV left. The size correction (after Kumagai and Oba) uses a static permittivity of 14.4 to 16.0 by axis.", "Only the nearest neighbours are listed, so longer bonds may be left out.", "The remaining notes are on the crystal's structure and ground state.", "The gap in r²SCAN is typically 20 to 30% too narrow, by our tests."], "caution": "Some of these results are doubtful; see the notes after them.", "values": {"host_band_gap_eV": 4.88, "stable_charges": [1, 0], "further_charges_may_be_stable": true, "transition_levels": [{"charges": "+1/0", "above_valence_band_eV": 4.85, "below_conduction_band_eV": 0.03, "kind": "shallow donor"}]}, "structure": {"cell": {"a": 5.418, "c": 14.408}, "sites": [["Sc", "6c", 0, 0, 0.1455], ["In", "6c", 0, 0, 0.3579], ["O", "18f", 0.0082, 0.3029, 0.7519]], "relaxed_in": "r²SCAN", "starting_structure": "a calculated one from the Open Quantum Materials Database"}, "ground_state": {"method": "r²SCAN", "program": "our DFT code", "energy_above_hull_meV_per_atom": 37, "magnetic_order": "none"}, "notes_on_the_results": {"notes": ["VASP then ran HSE06 on three of the defect's structures and on the perfect cell, with the atoms held. Those are the states that were stable in r²SCAN or might become so, with any other spin that lay lowest in PBEsol but that neither of the two could hold, and the hybrid hasn't tested any other charge. The valence-band top is the perfect cell's highest level, moved by r²SCAN's step from its k-point to the true top, and the gap of 4.9 eV is HSE06's by our DFT code.", "As the Fermi level rises through the gap, the defect's charge goes from +1 to 0. (+1/0) is shallow: no deeper state of its electron was found, and a hydrogen-like model with a calculated band mass of 0.46 free-electron masses binds it by roughly 0.028 eV. No negative state was found to be stable in the gap (but no starting structure put a second electron into the first one's distortion).", "Counting from the valence-band top, the study from r²SCAN's energies, in the same gap, has (+1/0) at 4.74 eV. That study's energy at a charge of 0 isn't plain r²SCAN's, whose self-interaction tends to spread a carrier. The trapped electron's energy is taken from its orbital, as calculated in the same structure without that carrier. Not all of that study's levels are settled.", "At a charge of +1, it has 6 O at 2.05 to 2.18 Å, where Sc had 6 O at 2.07 to 2.19 Å.", "Where Zr has a partly filled d or f shell, its levels are less sure, since its structures and spins come from semilocal functionals, and a hybrid too can misplace such a shell. At a charge of −1 the extra electrons spread widely from each of the search's usual starting structures that settled in PBEsol, whose conduction band lies too low. So four distorted starting structures were relaxed again at a k-point where that band lies 0.36 eV higher. The lowest structure that kept those electrons localised was relaxed in r²SCAN at the usual k-point, and kept them there too.", "A shallow level's depth isn't the hybrid's own, since the model takes its mass and permittivity from the study in r²SCAN. HSE06 often makes so wide a gap too narrow, by a few tenths of an eV or, in the widest, by over 2 eV, so levels may lie further from one edge or both than is given, and one just inside the true gap may be missed."]}, "run_times": {"this_property": ["Our DFT code, r²SCAN single point (10 atoms, 98 k-points): 6 s on 4 vCPUs (Intel Xeon 6975P-C).", "Our DFT code, HSE06 single point with band energies (10 atoms, 50 k-points, bands at 2 k-points): 25 s on 16 vCPUs (AMD EPYC).", "Our DFT code, r²SCAN single point with band energies (10 atoms, 196 k-points, bands at 4 k-points): 4 s on 4 vCPUs (AMD EPYC 9R45).", "Our DFT code, r²SCAN DFPT Γ-point phonons, permittivity and Born charges with their ground state (10 atoms, 98 k-points, further k-points of its own for the field's response): 34 s on 4 vCPUs (Intel Xeon Platinum 8488C).", "pydefect, finite-size charge corrections, 20 runs: 2 to 4 s each on 4 vCPUs (AMD EPYC), summing to 48 s.", "Its runs, timed or not, include those on the perfect crystal, and the semilocal search for the defect's structures."]}}